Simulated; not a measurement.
{"formula": "CuCr2O4H", "space_group": "P-6m2", "property": "relaxed structure and formation energy", "method": {"name": "r²SCAN+U (U = 1 eV on Cr)", "program": "dft", "known_error": "On oxides and halides with a U in our tests, it missed measured formation enthalpies by 0.03 eV per atom and volumes by 1% on average. Its competing phases and elements may have used any of our builds. Put on one zero, their energies agreed within 0.13 meV per atom in nine of ten, but about one magnetic run in fifty ended in another state."}, "notes": ["A learned potential took the relaxation's first steps, and DFT finished it. No distortion of lower symmetry was looked for, except any that an order of spins or orbitals brings, so the crystal may be unstable against one.", "The hull is built from a list of measured and predicted phases of these elements, in the same method. Most of those were relaxed by a learned potential and then loosely by DFT, which in a few left the potential's cell as it was.", "The energies of the metals with a U, and of O₂, F₂ and Cl₂, each have a shift that is fitted to measured formation enthalpies.", "A label such as O1 counts that element's sites, in the structure's order.", "Our list of phases has no other structure of this formula, so none was compared.", "r²SCAN binds monovalent Cu in oxides too weakly against divalent Cu and the metal, by about 0.1 eV for each Cu atom in our test against measurement. So it makes Cu₂O unstable against CuO and Cu, though the real one is stable.", "Its gap is called direct or indirect in the zone of the magnetic cell, which is twice as large as the crystal's primitive cell and folds its bands.", "In our tests on oxides, the gap in r²SCAN with a U missed measured ones by 0.5 eV on average, and was about as often too wide as too narrow.", "r²SCAN+U can choose the wrong magnetic order, or give one to a crystal that really has none."], "caution": "Some of these results are doubtful; see the notes after them.", "structure": {"cell": {"a": 2.979, "c": 10.104}, "sites": [["Cu", "1a", 0, 0, 0], ["Cr", "2h", "1/3", "2/3", 0.2817], ["O", "2g", 0, 0, 0.1817], ["O", "2i", "2/3", "1/3", 0.3812], ["H", "1f", "2/3", "1/3", 0.5]], "relaxed_in": "r²SCAN+U (U = 1 eV on Cr)", "before_relaxation": {"source": "a calculated one from the Open Quantum Materials Database", "space_group": "P-6m2", "cell": {"a": 3.011, "c": 10.124}, "sites": [["Cu", "1a", 0, 0, 0], ["Cr", "2h", "1/3", "2/3", 0.2816], ["O", "2g", 0, 0, 0.1814], ["O", "2i", "2/3", "1/3", 0.3812], ["H", "1f", "2/3", "1/3", 0.5]]}}, "values": {"formation_energy_eV_per_atom": -1.825, "energy_above_hull_meV_per_atom": 8, "band_gap_eV": 2.3, "gap_is_direct": false, "least_direct_gap_eV": 2.47, "density_g_per_cm3": 4.97, "volume_Å3_per_atom": 9.71, "magnetic_order": "antiferromagnetic", "kind_of_order_is_decided_in_this_method": true, "net_moment_μB_per_formula_unit": 0.0, "dimensions_of_bonding": 3, "is_polar": false, "nearest_neighbours_Å": {"O–H": 1.2, "Cu–O": 1.84, "Cr–O": 1.99}, "neighbours": {"Cu": "2 O at 1.84 Å (180° apart)", "Cr": "6 O at 1.99 Å [CrO₆ octahedron, angles 83 to 97°]", "O1": "1 Cu at 1.84 Å and 3 Cr at 1.99 Å", "O2": "1 H at 1.20 Å and 3 Cr at 1.99 Å", "H": "2 O at 1.20 Å (180° apart)"}, "shortest_distances_of_other_pairs_Å": {"Cu–Cu": 2.98, "Cr–Cr": 2.98, "Cu–Cr": 3.33}, "lowest_mixture_of_other_formulas": [{"formula": "CuCrO2", "space_group": "P6_3/mmc", "share_of_atoms": 0.5, "formation_energy_eV_per_atom": -1.746, "structure_is_from": "the Materials Project"}, {"formula": "CrO(OH)", "space_group": "Pmn2_1", "share_of_atoms": 0.5, "formation_energy_eV_per_atom": -1.921, "structure_is_from": "the Materials Project"}], "energy_above_that_mixture_meV_per_atom": 8}, "notes_on_the_results": {"notes": ["Through its 6 O, Cr shares edges with 6 Cr. That count leaves out Cu.", "The formation energy is relative to fcc Cu, Cr's fitted energy, O₂'s fitted energy and H₂ molecules.", "In its magnetic order, a distortion strains the crystal by up to 0.5% and shifts atoms by up to 0.01 Å, which is averaged out in the structure that is given.", "Occupations of the d shells' natural orbitals, out of 1 for each spin, with U = 1 eV on Cr: Cr, majority 0.98 × 3, 0.32, 0.30 and minority 0.24 × 2, 0.09 × 2, 0.07."]}, "run_times": {"relaxation_and_ground_state": ["The learned potential PET-OMat, first guess at the structure, which DFT may not use (8 atoms): 9 s on 4 vCPUs (AMD EPYC).", "r²SCAN+U single point, 18 runs: from 7 s (8 atoms, 98 k-points, light settings) to 59 s (32 atoms, 24 k-points, spin-polarised, light settings) on 4 vCPUs (Intel Xeon), summing to 8.0 min.", "r²SCAN+U single point, 2 runs (spin-polarised): 32 s (16 atoms, 384 k-points) and 66 s (32 atoms, 192 k-points) on 16 vCPUs (Intel Xeon).", "r²SCAN+U relaxation (8 atoms, 192 k-points, spin-polarised, 6 steps): 22 s on 4 vCPUs (Intel Xeon).", "r²SCAN+U relaxation, 2 runs (spin-polarised): 14 s (16 atoms, 64 k-points, 7 steps) and 26 s (32 atoms, 32 k-points, 5 steps) on 16 vCPUs (Intel Xeon).", "r²SCAN+U single point with band energies, 4 runs (16 atoms, 384 k-points, spin-polarised): from 20 s (bands at 5 k-points) to 44 s (bands at 102 k-points) on 16 vCPUs (Intel Xeon), summing to 2.3 min.", "Together these used 1.8 vCPU-hours."]}}